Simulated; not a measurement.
{"formula": "La2AgZn3Sn4", "space_group": "P-4m2", "property": "Bader charges", "method": {"name": "r²SCAN, with Bader's analysis of the density", "program": "our DFT code", "known_error": "In our tests on over 100 crystals, our DFT code's and VASP's mean charges of an element differed by 0.01 e in the median, and by about 0.3 e at most, in perchlorates, where our DFT code's match a calculation with all the electrons."}, "notes": ["Sites are numbered by element in the order of the structure's list, and are given only where an element's atoms differ by 0.05 e or more.", "A Bader charge is not an oxidation state: in a salt it's usually smaller, and in an alloy it also counts how the atoms share the space.", "Our own script averages the atoms' charges, and gives any maximum of the density on a bond between two like atoms of a non-metal or metalloid to those atoms.", "Electrons between the atoms, as in an electride, count as an atom's unless the density has a maximum there.", "The values leave out spin–orbit coupling."], "values": {"mean_charges_e": {"La": 1.51, "Ag": -0.48, "Zn": -0.13, "Sn": -0.54}, "charges_of_unlike_sites_e": {"Zn1": -0.02, "Zn2": -0.18, "Sn1": -0.47, "Sn2": -0.47, "Sn3": -0.61}, "mean_basin_volumes_Å3": {"La": 25.1, "Ag": 22.5, "Zn": 18.0, "Sn": 27.9}}, "structure": {"cell": {"a": 4.664, "c": 10.951}, "sites": [["La", "2g", 0, 0.5, 0.2487], ["Ag", "1a", 0, 0, 0], ["Zn", "1b", 0.5, 0.5, 0], ["Zn", "2g", 0, 0.5, 0.6304], ["Sn", "1c", 0.5, 0.5, 0.5], ["Sn", "1d", 0, 0, 0.5], ["Sn", "2g", 0, 0.5, 0.8639]], "relaxed_in": "r²SCAN", "starting_structure": "a calculated one from the Alexandria database"}, "ground_state": {"method": "r²SCAN", "program": "our DFT code", "energy_above_hull_meV_per_atom": 38, "magnetic_order": "none"}, "run_times": {"this_property": ["Our DFT code, r²SCAN single point with Bader charges (10 atoms, 384 k-points): 25 s on 4 vCPUs (AMD EPYC)."]}}